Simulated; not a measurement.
{"material": "Dy on β-Ga₂O₃(100)", "family": "contacts to zinc oxide and gallium oxide", "design": {"semiconductor": "beta-Ga2O3", "face": "(100)", "contact": "Dy"}, "method": "Our DFT code. The contact is strained by up to 7% to fit the semiconductor's face, in up to eight orientations. For each, the learned potential PET-MAD searches where the two crystals end and how their outer atoms lie. Cells are ranked by its interface energy plus its energy for straining 1 nm of the contact. The lowest four, of those within 0.4 J/m² of the lowest, are relaxed in r²SCAN with PAW at 480 eV. Each alternates semiconductor and contact, with no vacuum and two interfaces, which are searched separately. Unless the face is polar, its barrier is the mean of the two. The electrostatic potential in the semiconductor's middle places the bulk's HSE06 band edges against r²SCAN's Fermi level, and the result is the mean over the cells. A cell's k-mesh is shifted to leave out the zone's centre and its other high-symmetry points, so that r²SCAN's narrow gap holds the Fermi level back less. VASP supplied the edges' small steps from the k-mesh to the true extrema, and the valence edge's rise by spin–orbit coupling.", "check_against_measurements": {"summary": "This method failed its comparison with measurements on such contacts. Against published electron barriers of 28 contacts on ZnO and β-Ga₂O₃, it was 0.57 eV off (root mean square), and 0.28 eV too low on average. The difference between two contacts was 0.75 eV off, which is worse than the 0.25 eV of predicting none, as it makes barriers vary with the metal far more than measured ones do. Compounds and interface energies are unchecked. That comparison came before the search was made to favour stoichiometric faces, and a rerun of most of its cases was still worse than predicting none. The calculated gaps of ZnO and β-Ga₂O₃ are only 2.50 and 4.19 eV, against a measured 3.35 (as quoted in Allen's thesis, University of Canterbury, 2008) and 4.88 (as quoted by Mock et al., Physical Review B 96, 245205, 2017), so hole barriers are probably too low. So these values are this method's, and aren't known to be a real contact's.", "properties": {}}, "known_limit": "Where our DFT code holds a lanthanide's 4f shell in the core, it uses pslibrary's PAW files with an added f projector. That projector was set by agreement with VASP, so a repeat in VASP isn't wholly independent.", "no_result": "1 of its 1 cells gave no result, as their electrons didn't reach self-consistency, their distances or energies were impossible, or their runs were lost.", "run_times": ["structure search with the learned potential PET-MAD (101 atoms): 551 s on 16 vCPUs (AMD EPYC).", "r²SCAN relaxation in our DFT code (101 atoms): 171 s on 16 vCPUs (AMD EPYC).", "r²SCAN single point in our DFT code (101 atoms): 432 s on 16 vCPUs (AMD EPYC)."]}